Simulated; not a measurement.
{"formula": "NiCu3", "space_group": "Cmmm", "property": "relaxed structure and formation energy", "method": {"name": "r²SCAN", "program": "dft", "known_error": "On magnetic metals in our tests, it missed measured formation enthalpies by 0.08 eV per atom and volumes by 2% on average. Its competing phases and elements may have used any of our builds. Put on one zero, their energies agreed within 0.13 meV per atom in nine of ten, but about one magnetic run in fifty ended in another state."}, "notes": ["A learned potential took the relaxation's first steps, and DFT finished it. No distortion of lower symmetry was looked for, except any that an order of spins or orbitals brings, so the crystal may be unstable against one.", "The hull is built from a list of measured and predicted phases of these elements, in the same method. Most of those were relaxed by a learned potential and then loosely by DFT, which in a few left the potential's cell as it was.", "In our tests the cohesive energies of 22 transition metals missed by 0.4 eV per atom on average, and a compound carries its elements' errors in proportion.", "The states at the Fermi level are averaged over about 0.1 eV.", "A label such as Cu1 counts that element's sites, in the structure's order.", "The formation energy is relative to ferromagnetic fcc Ni and fcc Cu.", "The relaxed crystal is itself among the listed phases, one from the Materials Project."], "caution": "Some of these results are doubtful; see the notes after them.", "values": {"formation_energy_eV_per_atom": 0.061, "energy_above_hull_meV_per_atom": 61, "cohesive_energy_eV_per_atom": 4.02, "band_gap_eV": 0.0, "states_at_fermi_level_per_eV_per_atom": 0.45, "unenhanced_sommerfeld_coefficient_mJ_per_K2_per_mol_of_atoms": 1.06, "density_g_per_cm3": 9.24, "volume_Å3_per_atom": 11.2, "magnetic_order": "ferromagnetic", "kind_of_order_is_decided_in_this_method": false, "net_moment_μB_per_formula_unit": 0.33, "dimensions_of_bonding": 3, "is_polar": false, "nearest_neighbours_Å": {"Ni–Cu": 2.43, "Cu–Cu": 2.45}, "neighbours": {"Ni": "4 Cu at 2.43 Å and 6 Ni (4 at 2.45 and 2 at 2.64 Å)", "Cu1": "14 Cu at 2.45 to 2.93 Å", "Cu2": "2 Ni at 2.43 Å and 10 Cu at 2.45 to 2.93 Å [2 more Ni at 2.90 Å]"}, "lowest_mixture_of_other_formulas": [{"formula": "Cu", "share_of_atoms": 0.75}, {"formula": "Ni", "share_of_atoms": 0.25}], "energy_above_that_mixture_meV_per_atom": 61}, "measured": ["Measured on Cu0.75Ni0.25 (alloy, Fm-3m): band gap 0 eV (metallic, no gap)."], "structure": {"cell": {"a": 2.638, "b": 4.118, "c": 8.248}, "sites": [["Ni", "2a", 0, 0, 0], ["Cu", "2d", 0, 0, 0.5], ["Cu", "4l", 0, 0.5, 0.2471]], "relaxed_in": "r²SCAN", "before_relaxation": {"source": "a calculated one from the Materials Project", "space_group": "Cmmm", "cell": {"a": 2.632, "b": 4.121, "c": 8.246}, "sites": [["Ni", "2a", 0, 0, 0], ["Cu", "2d", 0, 0, 0.5], ["Cu", "4l", 0, 0.5, 0.2467]]}}, "notes_on_the_results": {"notes": ["Another structure of this formula, one built by analogy with a form of PdCu₃, in space group P4/mmm, lies 36 meV per atom below the crystal. That structure has a formation energy of 0.025 eV per atom and 11.1 Å³ per atom, and is listed with 28 atoms in its primitive cell. On its own mesh of k-points, that structure's gap is zero in r²SCAN.", "The magnetic order is undecided, since the lowest states are too close to rank with confidence. DFT often gives a metal weak moments that the real one lacks, so this one's may not be real."]}, "run_times": {"relaxation_and_ground_state": ["r²SCAN single point, 7 runs: from 7 s (4 atoms, 243 k-points, spin-polarised) to 1.8 min (8 atoms, 2,304 k-points, spin-polarised) on 4 vCPUs, summing to 4.5 min.", "r²SCAN single point, 2 runs (spin-polarised, light settings): 8 s (8 atoms, 512 k-points) and 20 s (16 atoms, 256 k-points) on 16 vCPUs (AMD EPYC).", "r²SCAN relaxation (4 atoms, 810 k-points, spin-polarised, 6 steps): 49 s on 4 vCPUs (Intel Xeon Platinum 8259CL).", "r²SCAN relaxation, 2 runs (spin-polarised): 21 s (4 atoms, 4,608 k-points, 7 steps) and 1.8 min (8 atoms, 2,304 k-points, 5 steps) on 16 vCPUs.", "r²SCAN single point, 2 runs (spin-polarised, light settings): 60 s (8 atoms, 512 k-points) and 1.9 min (16 atoms, 256 k-points) on 4 vCPUs.", "r²SCAN single point, 3 runs (16 atoms, 256 k-points, spin-polarised, light settings): 28 to 43 s each on 16 vCPUs (AMD EPYC), summing to 1.9 min.", "r²SCAN single point with band energies (4 atoms, 4,608 k-points, bands at 764 k-points, spin-polarised): 1.8 min on 4 vCPUs (Intel Xeon Platinum 8375C).", "Together these used 1.8 vCPU-hours."]}}